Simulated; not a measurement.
{"formula": "Si5O(PO4)6", "space_group": "R-3", "property": "point defect", "of": {"defect": "interstitial Li"}, "method": {"name": "r²SCAN supercell at one k-point, searched from several starting structures in PBEsol, corrected for its size, and set against HSE06's band edges", "program": "VASP 6.6.1, with our DFT code for the band edges and the permittivity, and pydefect 0.10.1 for the correction"}, "notes": ["Charges from +1 to −1 were calculated, in a supercell of 108 atoms whose images lie 9.3 Å apart. There, at one mean-value k-point, away from Γ, VASP relaxed seven defect structures with PBEsol, and then, with r²SCAN, the best at each charge that the defect held. A relaxation stops, often at its first step in the second functional, once it is predicted to gain under 4 meV more in the first or 8 meV in the second, and that gain is counted. One that runs out of steps may have up to 50 meV left. The size correction (after Kumagai and Oba) uses a static permittivity of 5.0 to 5.4 by axis.", "Only its likeliest places were calculated, so a lower one may have been missed. Only the nearest neighbours are listed, so longer bonds may be left out. HSE06 often makes so wide a gap too narrow, by a few tenths of an eV or, in the widest, by over 2 eV, so levels may lie further from one edge or both than is given, and one just inside the true gap may be missed. The edges' error also passes into the formation energies of charged states, and of those with a shallow or localised carrier.", "The remaining notes are on the crystal's structure and ground state.", "The gap in r²SCAN is typically 20 to 30% too narrow, by our tests."], "caution": "Some of these results are doubtful; see the notes after them.", "structure": {"cell": {"a": 7.868, "c": 24.196}, "sites": [["Si", "3a", 0, 0, 0], ["Si", "6c", 0, 0, 0.1799], ["Si", "6c", 0, 0, 0.4342], ["P", "18f", 0.0191, 0.2856, 0.9075], ["O", "3b", 0, 0, 0.5], ["O", "18f", 0.0206, 0.8188, 0.4101], ["O", "18f", 0.0647, 0.2092, 0.9593], ["O", "18f", 0.0804, 0.8742, 0.7783], ["O", "18f", 0.0828, 0.87, 0.1374]], "relaxed_in": "r²SCAN", "starting_structure": "a calculated one from the Materials Project"}, "values": {"host_band_gap_eV": 7.84, "stable_charges": [1], "further_charges_may_be_stable": true, "transition_levels": [], "formation_energy_with_fermi_level_at_valence_band_top_eV": {"+1": -2.75}, "formation_energy_with_fermi_level_in_mid_gap_eV": 1.17, "growth_for_these_energies": {"favours_the_defect": "most", "chemical_potentials_from_elements_at_0_K_eV": {"Li": -2.62}, "in_equilibrium_with": ["elemental P", "solid SiO₂ from the Materials Project", "solid Li₄P₂O₇ from the Materials Project"]}}, "ground_state": {"method": "r²SCAN", "program": "our DFT code", "energy_above_hull_meV_per_atom": 0, "magnetic_order": "none"}, "notes_on_the_results": {"notes": ["Aligned by the mean electrostatic potential, HSE06's valence-band top lies 0.90 eV below r²SCAN's, and its conduction-band bottom 0.26 eV above r²SCAN's, whose gap is 6.69 eV with the supercell's settings. Unless it is said below, a deep level stays put while those edges move, so its depth changes by that edge's shift.", "At a charge of +1, it has 4 O at 1.99 to 2.42 Å. At a charge of −1, it has 3 O at 1.86 to 2.21 Å, and one O atom has moved 1.0 Å off its site.", "From its element at 0 K, whatever else that would form, it costs 2.62 eV less.", "The following capture's numbers are only for information, and aren't settled, since the energy of one of its two charges isn't. At a charge of −1 the defect can capture a hole from the valence-band top, which frees 5.97 eV. The atoms then move, by 3.5 amu^½ Å in mass-weighted distance, and give 2.05 eV to phonons, so the emission peaks at 3.92 eV. Of that relaxation, 0.36 eV is the correction for the cell's size, mostly for the ions' polarisation beyond it. The motion and its forces are only those within the cell. By the forces that set off that motion, the phonons' mean energy is 73 meV, and so the Huang–Rhys factor is 28. That makes the band 0.91 eV wide at half its height in the cold, and 0.97 eV at 300 K. The two states' parabolas cross 1.9 eV up, which is the classical barrier to capture without light. Any error in HSE06's gap passes into these energies. This capture is at the level (0/−1), 5.97 eV above the valence-band top and 1.87 eV below the conduction-band bottom. That isn't among the levels above, since the state at a charge of 0 misses being stable by 0.24 eV where it comes nearest. In that state, with one unpaired electron and 67% of the atoms' spin on one Si and one O, it has 4 O at 2.03 to 2.20 Å.", "At a charge of −1 the defect has more electrons than its kind usually holds. The extra electrons may be trapped on the host's atoms beside it, and no run shows whether they would be lower if trapped far away.", "A charge more negative than 0 would be unusual for this defect, and isn't counted. Whether a charge more negative than +1 is stable isn't known, since that turns on an energy that this method can't give.", "These numbers aren't settled, and are only for information. With the Fermi level at the valence-band top, the formation energy came out at 3.69 eV at a charge of 0 and 9.67 eV at −1. Counted from the valence-band top, the runs put the level (+1/−1) at 6.21 eV.", "O₂ is taken as no richer than at 1000 K and 1 bar, and all else is at 0 K. With the Fermi level less than 2.75 eV above the valence-band top its energy is below zero, so it would form until it had pushed the Fermi level back."], "on_the_method": {"known_error": "This sort of defect wasn't checked systematically, but donors' levels deeper than 0.1 eV were 0.4 eV from measured ones on average, and anion vacancies' 0.6 eV; formation energies were 0.5 eV off for Schottky and Frenkel pairs, nearly all in halides, and a like calculation of neutral oxygen vacancies was 0.8 eV off."}}, "run_times": {"this_property": ["Our DFT code, r²SCAN single point (36 atoms, 25 k-points): 10 s on 4 vCPUs (AMD EPYC).", "Our DFT code, HSE06 single point with band energies (36 atoms, 16 k-points, bands at 1 k-point): 66 s on 16 vCPUs (AMD EPYC).", "Our DFT code, r²SCAN single point with band energies (36 atoms, 4×4×4 k-mesh, bands at 4 k-points): 8 s on 16 vCPUs (AMD EPYC).", "Our DFT code, r²SCAN DFPT Γ-point phonons, permittivity and Born charges with their ground state (36 atoms, 25 k-points, further k-points of its own for the field's response): 82 s on 16 vCPUs (AMD EPYC).", "pydefect, finite-size charge corrections, 8 runs: 2 to 3 s each on 4 vCPUs (AMD EPYC), summing to 20 s.", "Its runs, timed or not, include those on the perfect crystal, and any on an element, but not those behind its hull of competing phases."]}}